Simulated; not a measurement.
{"formula": "WO3", "space_group": "P4/ncc", "property": "point defect", "of": {"defect": "W vacancy"}, "method": {"name": "r²SCAN supercell at one k-point, searched from several starting structures in PBEsol, relaxed in VASP, given its energies by single points in our DFT code, corrected for its size, and set against HSE06's band edges, with VASP's changes of energy in a larger supercell of 160 atoms", "program": "VASP 6.6.1 for the supercells' structures, with our DFT code for their energies, our DFT code for the band edges and the permittivity, and pydefect 0.10.1 for the correction", "known_error": "This sort of defect wasn't checked systematically, but donors' levels deeper than 0.1 eV were 0.4 eV from measured ones on average, and anion vacancies' 0.6 eV; formation energies were 0.5 eV off for Schottky and Frenkel pairs, nearly all in halides, and a like calculation of neutral oxygen vacancies was 0.8 eV off; those tests had no larger supercell. All those tests but the oxygen vacancies' had VASP's energies for the supercells, and not our DFT code's. The cells weren't relaxed again in our DFT code, which would usually change the energies only slightly."}, "notes": ["Charges from +2 to −6 were calculated, in a supercell of 64 atoms whose images lie 10.4 Å apart. There, at one mean-value k-point, away from Γ, VASP relaxed 55 defect structures with PBEsol, and then, with r²SCAN, the best at each charge that the defect held. A relaxation stops, often at its first step in the second functional, once it is predicted to gain under 4 meV more in the first or 8 meV in the second, and that gain is counted. One that runs out of steps may have up to 50 meV left. The size correction (after Kumagai and Oba) uses a static permittivity taken as 8 to over 200 by axis. In our DFT code's perturbation theory with r²SCAN a polar vibration is imaginary, at 128i cm⁻¹, so the crystal has no static permittivity of its own, and that vibration is taken as real and very soft.", "O₂ is taken as no richer than at 1000 K and 1 bar, and all else is at 0 K.", "The remaining notes are on the crystal's structure and ground state.", "The gap in r²SCAN is typically 20 to 30% too narrow, by our tests."], "caution": "Some of these results are doubtful; see the notes after them.", "values": {"host_band_gap_eV": 2.35, "stable_charges": null, "transition_levels": [{"charges": "+2/-2", "above_valence_band_eV": null, "below_conduction_band_eV": null}, {"charges": "-2/-6", "above_valence_band_eV": null, "below_conduction_band_eV": null}], "formation_energy_with_fermi_level_at_valence_band_top_eV": {"+2": null, "+1": 5.85, "-1": 8.78, "-2": 10.29, "-5": null, "-6": null}, "formation_energy_with_fermi_level_in_mid_gap_eV": null, "growth_for_these_energies": {"favours_the_defect": "most", "chemical_potentials_from_elements_at_0_K_eV": {"W": -5.93}, "in_equilibrium_with": ["O₂ gas at 1000 K and 1 bar"]}, "opposite_growth": {"chemical_potentials_from_elements_at_0_K_eV": {"W": -2.91}, "in_equilibrium_with": ["solid W₉O₂₆ (structure by analogy)"], "adds_to_formation_energy_eV": 3.02}, "unpaired_electrons": {"+2": 0, "-2": 2, "-6": 0}}, "structure": {"origin_choice": 2, "cell": {"a": 5.221, "c": 7.947}, "sites": [["W", "4c", 0.25, 0.25, 0.2141], ["O", "4c", 0.25, 0.25, 0.4953], ["O", "8f", 0.0441, 0.9559, 0.25]], "relaxed_in": "r²SCAN", "starting_structure": "a calculated one from the Materials Project"}, "ground_state": {"method": "r²SCAN", "program": "our DFT code", "energy_above_hull_meV_per_atom": 5, "magnetic_order": "none"}, "notes_on_the_results": {"notes": ["The perfect crystal gains by a distortion that a defect or a carrier set off in another calculation, so it is probably unstable at 0 K, and these numbers are for the undistorted form.", "Aligned by the mean electrostatic potential, HSE06's valence-band top lies 0.68 eV below r²SCAN's, and its conduction-band bottom 0.25 eV above r²SCAN's, whose gap is 1.41 eV with the supercell's settings. These values leave out spin–orbit coupling, which narrows the ground state's gap by 0.04 eV. Unless it is said below, a deep level stays put while those edges move, so its depth changes by that edge's shift.", "The formation energies and levels are from single points in our DFT code with r²SCAN, at the same k-point, on the structures that VASP relaxed: the perfect cell's and the defect's at charges of +2, +1, 0, −1, −2, −3, −4, −5 and −6. The elements' energies are our DFT code's too, as the chemical potentials are. The structures, the spins, the orbitals that decide which states count, the changes in the larger supercell and the relaxation that follows a capture are VASP's. So are r²SCAN's own gap and band edges above.", "With r²SCAN, VASP also relaxed the states that are stable or nearly so in a larger supercell, of 160 atoms whose images lie 14.1 Å apart, and corrected them likewise. That changed their energies by −0.65 eV at +1, −0.21 eV at 0, −0.34 eV at −1, −0.47 eV at −2, +0.57 eV at −3, −0.01 eV at −5 and +0.63 eV at −6. The results include those changes, while the structures, the relaxation that follows a capture and the energy of any state that wasn't run there are the first cell's. A still larger cell might move (−2/−6) and the formation energy by up to as much again, either way.", "Not every state passed its checks in the larger supercell: at a charge of +2, not every run there finished and came to rest; at a charge of −4, its atoms both began and ended in another arrangement there than the first cell's. So that cell gives no settled energy at a charge of +2 or −4. Any figure for those charges is only rough, and takes its change from the nearest states that passed, as −0.65 eV at +2 and +0.28 eV at −4. That leaves the list of stable charges, the formation energy in mid-gap and the level (+2/−2) unsettled.", "The structure changes from the first supercell to the larger, by about 0.3 Å at a charge of +1 and 0.5 Å at a charge of −3. So the energy at such a charge is that of the new form, while any structure that is described for it is the first cell's, which a larger crystal may not have.", "At so high a charge as −3 and −6, a cell of twice the volume isn't known to be more accurate than the first, so what rests on its change there is less sure.", "A charge between −2 and −6 may be stable too.", "At a charge of −6, its 5 nearest O (at first 1.74 to 1.90 Å away) move by 0.1 to 0.3 Å outwards. At a charge of −2, with two unpaired electrons and 95% of the atoms' spin on two O, one O atom nearby moves 1.2 Å, and then has 1 O at 1.21 Å. At a charge of +2, one O atom nearby moves 2.1 Å, into the empty site, and then has 1 O at 1.24 Å, while one other O atom moves 1.6 Å, and 4 atoms have between them formed 2 O–O bonds of 1.24 Å.", "At a charge of 0 it or the atoms near it can rearrange, but the best such structure that was found seems to miss being stable by 0.15 eV (which isn't settled) where it comes nearest: one O atom nearby moves 1.8 Å, into the empty site, and then has 2 O at 1.28 Å.", "At a charge of 0 and −3 at least one starting structure didn't settle, or rearranged the whole cell, and is left out. At a charge of −4 or above, the vacancy's holes can bond the anions around it in many ways. So further starting structures brought those anions together, or moved one towards the empty site. The most promising new structures, if any, were also relaxed in r²SCAN, and count where it finds them clearly lower. A still lower one isn't ruled out. That near the conduction-band bottom, and at so high a charge, (−2/−6) may not lie in the gap at all, given the error of the correction for the cell's size. At a charge of −6 the correction for the cell's size is −0.6 eV. It takes the charge as a point, and hasn't been tested here at so high a charge, so what rests on that state is less sure than usual.", "This method gives each carrier all of its band edge's move from r²SCAN to HSE06, or none of it, though a carrier may really take a part. Carriers that several atoms near the defect share, or that spread widely only in the larger supercell, are given none, which may leave the calculated state too low at a charge of +2 and 0. So the energy at a charge of +2 or 0 turns on that, and isn't settled. That leaves the same results unsettled.", "These numbers aren't settled, and are only for information. The charges that came out stable are +2, −2 and −6. Counted from the valence-band top, the runs put the level (+2/−2) at 1.52 eV. In mid-gap the formation energy came out at 6.55 eV.", "The level (−2/−6) lies inside r²SCAN's own conduction band, and would leave the gap if it moved with that edge to HSE06's. Each charge's spin was chosen at a k-point that splits degenerate levels, and in PBEsol unless another came close there, so a higher one may be the true one. At a charge of +1 the larger supercell changed the energy by far more than is usual, so the two cells may have relaxed to different structures, and the energies and levels there are less sure. Only the nearest neighbours are listed, so longer bonds may be left out.", "At one or more charges, the potentials at the distant atoms, on which the correction for the supercell's size is aligned, disagree among themselves. So that correction is unusually uncertain there, and the values that it's likeliest to spoil aren't given.", "The remaining notes are on the crystal's structure and ground state.", "The crystal lies 5 meV per atom above another structure of this formula, a measured one (COD 2106293) in space group P-1."]}, "run_times": {"this_property": ["Our DFT code, HSE06 single point with band energies (16 atoms, 75 k-points, bands at 5 k-points): 72 s on 16 vCPUs (AMD EPYC).", "Our DFT code, r²SCAN single point with band energies (16 atoms, 108 k-points, bands at 4 k-points): 8 s on 4 vCPUs (AMD EPYC).", "Our DFT code, r²SCAN DFPT Γ-point phonons, permittivity and Born charges with their ground state (16 atoms, 64 k-points, 216-point k-mesh for the density and further k-points of its own for the field's response): 74 s on 16 vCPUs (AMD EPYC).", "pydefect, finite-size charge corrections, 69 runs: 2 to 6 s each on 4 vCPUs, summing to 3.9 min.", "Our DFT code, r²SCAN single point, 10 runs (1 k-point): from 16 s (63 atoms, charged cell) to 38 s (63 atoms, spin-polarised, charged cell) on 4 vCPUs (Intel Xeon), summing to 4.8 min.", "Its runs, timed or not, include those on the perfect crystal, and any on an element, but not those behind its hull of competing phases."]}}